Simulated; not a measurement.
{"title": "On bare bixbyite Y₂O₃(111), SnCl₄ converts the oxide: one Y atom leaves with Cl ligands, and the rest of the reagent stays", "sort": "conversion", "process": "A model of a step in thermal atomic layer etching. Materials and reagents are varied systematically, so this pair needn't be a known or workable etch.", "surface": "bare bixbyite Y₂O₃(111). The reacting atom is one of the top Y atoms, chosen for its low coordination. It starts with 5 O as neighbours.", "notation": "Each energy is that of its equation's right side less the left, so it's negative where energy is released. What isn't in square brackets is a gas.", "series": [{"series": "On oxides, SnCl₄ converts the oxide: a metal atom leaves with Cl ligands, and the rest of the reagent stays", "what_changes": "the surface", "here": "bare bixbyite Y₂O₃(111)"}, {"series": "On the (111) face of a bixbyite oxide, SnCl₄ converts the oxide: a metal atom leaves with Cl ligands, and the rest of the reagent stays", "what_changes": "the compound", "here": "Y₂O₃"}, {"series": "On bare bixbyite Y₂O₃(111), a reagent converts the oxide: one Y atom leaves with Cl ligands, and the rest of the reagent stays", "what_changes": "the reagent", "here": "SnCl₄"}, {"series": "On bare bixbyite Y₂O₃(111), MCl₄ converts the oxide: one Y atom leaves with Cl ligands, and the rest of the reagent stays", "what_changes": "the central atom M", "here": "Sn"}], "method": {"slab": "The slab was cut from the bulk crystal, with 3 trilayers, of which the lowest is held. Its back is bare and relaxed. For this record DFT relaxed all but the 40 held atoms of the slab's 120 (Y₄₈O₇₂), in a periodic cell of 14.97 by 14.97 Å at 120° (1.94 nm²) that is 27.5 Å high.", "dft": "Plane-wave PAW DFT in our DFT code, with a cutoff of 570 eV (around which the plane waves fade out), the Γ point alone, Gaussian smearing of 0.02 eV and a dipole correction. Each gas is one molecule in a box, at the same cutoff. Structures were converged on r²SCAN+rVV10's own forces, to 0.03 eV/Å unless a doubt says otherwise, by our optimiser, in which a learned potential only chooses the next point. Each energy is then a single point with a search for lower electronic states, magnetic ones included. The values in HSE06-D3(BJ), rev-vdW-DF2, RPBE and ωB97M-V are such single points on r²SCAN+rVV10's structures, and not those methods' own minima or saddles. RPBE has no dispersion term, so can put a state that dispersion binds, as it does a large adsorbed molecule, far too high.", "search": "Each changed surface was searched with the potential PET-MAD-S 1.6, learned from r²SCAN without spin, with D3(BJ) added, in 432 relaxations from random starts, short hot dynamics, ligands placed anew and hops of anions. Only forms in which every ligand is whole and bonded to some metal atom or the new centre, and no other metal atom has moved by over 1.6 Å, were counted. Those counts include a deeper search, from new starts and with more moves of anions, for the surface with 1 Sn in place of its Y atom, and 1 Cl adsorbed. Molecules' shapes and spins were searched with the learned potential OrbMol-v2. DFT relaxed the lowest one or few of each, and its own lowest is given. A lower form may exist."}, "known_errors": ["This sort of step hasn't been checked against measurements on surfaces.", "A search with twice the effort and another seed led DFT to a form of one of the changed surfaces over 0.1 eV lower in 11 of 46 repeated cases (by up to 1.33 eV). Those repeats were made without any deeper search. On halides, slabs with 1.5 to 2.1 times the atoms changed 12 cases' energies by 0.076 eV on average (2.1% of their mean size), and by at most 0.22. VASP, on the same structures and where it found the same total moments, changed 26 cases' energies by 0.035 eV on average (1.3% of their mean size), and by at most 0.18. A finer k-mesh changed 24 cases' energies by 0.007 eV on average (0.2% of their mean size), and by at most 0.08.", "With two or more ligands on the atom, one search alone can miss a far lower form. ", "Molecules and crystals passed our check of the changes between like cases, against measured or tabulated enthalpies, which include the vibrations that these energies lack. r²SCAN+rVV10's mean errors, with their shares of the enthalpies' mean size, were 0.17 eV (5%) for 19 sublimations of halides, 0.10 eV (9%) for 13 gaseous dimers and adducts, 0.31 eV (33%) for 9 gas reactions that each exchange two to four F for Cl (half of it from InF₃ alone) and 0.33 eV (35%) for 4 reactions that form gaseous acetylacetonates. In the first two groups its values mostly lie above the enthalpies. On r²SCAN+rVV10's structures the four shares were 4, 8, 50 and 52% in HSE06-D3(BJ); 11, 10, 39 and 46% in rev-vdW-DF2; 43, 42, 41 and 53% in RPBE; 4, 5, 35 and 24% in ωB97M-V.", "Energies are electronic ones, extrapolated to no smearing, with no zero-point, thermal or entropy terms and no spin–orbit coupling. They hold for this slab and coverage, and the slab's size wasn't varied for this case.", "These are differences between minima. No barrier was calculated, nor any decomposition of the ligands, and each gas is the one written molecule, though some would condense or form larger ones.", "A conversion counts from the free reagent and the bare surface, so it includes the binding of all that stays. The merely adsorbed reagent may lie far lower, so a negative value doesn't show that the oxide is etched."], "values": [{"quantity": "energy of the conversion", "definition": "[the starting surface] + SnCl₄ → [the surface with 1 Sn in place of its Y atom, and 1 Cl adsorbed] + YCl₃", "eV": {"r²SCAN+rVV10": -0.7, "HSE06-D3(BJ)": -0.57, "rev-vdW-DF2": -0.38, "RPBE": -0.34, "ωB97M-V": -0.73}, "agreement": "The 4 methods with dispersion agree on the sign, and span 0.35 eV, or 50% of r²SCAN+rVV10's value. RPBE, without dispersion, has the same sign as r²SCAN+rVV10."}], "states": {"about": "All of these are r²SCAN+rVV10's, unless a key names another method. An atom's number is its place in the cell, and a bonded neighbour is any atom within about 1.3 times the sum of the covalent radii. A slab's gap and edges are those of the whole thin slab at its k-points, surface states and underside included, so they aren't the material's own. Where a molecule has no bound empty level, its LUMO is a state of its box. The dipole is the whole cell's, and is positive where its positive end is on top. Numbers differ from state to state. Positions are those of the reacting atom, its ligands and their bonded neighbours, or of the atoms around a vacancy, with the vacuum along +z.", "each": [{"state": "the starting surface", "formula": "Y₄₈O₇₂", "bonded_neighbours_Å": {"Y106": "O115 2.18, O80 2.20, O111 2.24, O109 2.24, O88 2.40"}, "bonds_that_tie_it_to_the_surface_Å": {"Y106": [2.18, 2.2, 2.24, 2.24, 2.4]}, "bader_charges_e": {"Y106": 2.19}, "gap_eV": {"r²SCAN+rVV10": 3.51, "HSE06-D3(BJ)": 4.38}, "band_edges_from_the_vacuum_eV": {"r²SCAN+rVV10": {"highest_filled": -5.7, "lowest_empty": -2.19}, "HSE06-D3(BJ)": {"highest_filled": -6.37, "lowest_empty": -1.99}}, "dipole_e_Å": 0.0, "positions_Å": "O80 9.28 3.36 11.06; O88 9.46 0.75 12.39; Y106 9.36 3.00 13.22; O109 7.29 2.23 13.59; O111 9.39 5.20 13.59; O115 11.37 2.33 13.72"}, {"state": "SnCl₄", "formula": "SnCl₄", "bonded_neighbours_Å": {"Sn1": "Cl5 2.30, Cl4 2.30, Cl2 2.30, Cl3 2.30"}, "bader_charges_e": {"Sn1": 2.08, "Cl5": -0.52}}, {"state": "the surface with 1 Sn in place of its Y atom, and 1 Cl adsorbed", "formula": "SnY₄₇O₇₂Cl", "other_starts_relaxed_by_dft_lie_higher_by_eV": [0.11], "bonded_neighbours_Å": {"Sn120": "O114 2.00, O108 2.03, O80 2.04, O110 2.06, O88 2.20"}, "bonds_that_tie_it_to_the_surface_Å": {"Sn120": [2.0, 2.03, 2.04, 2.06, 2.2]}, "ligands'_bonds_to_metal_atoms_Å": ["Cl: Cl121–Y97 3.00, Cl121–Y99 2.85, Cl121–Y103 2.89"], "bader_charges_e": {"Sn120": 2.43, "Cl121": -0.81}, "gap_eV": {"r²SCAN+rVV10": 3.53, "HSE06-D3(BJ)": 4.4}, "band_edges_from_the_vacuum_eV": {"r²SCAN+rVV10": {"highest_filled": -6.02, "lowest_empty": -2.49}, "HSE06-D3(BJ)": {"highest_filled": -6.68, "lowest_empty": -2.28}}, "dipole_e_Å": -0.35, "positions_Å": "O80 9.27 3.38 11.05; O88 9.50 0.89 12.31; Y97 9.68 -3.32 12.88; Y99 7.52 -0.03 13.09; Y103 11.48 0.13 13.27; O108 7.49 2.36 13.52; O110 9.37 4.98 13.45; O114 11.21 2.48 13.62; Sn120 9.37 2.96 13.04; Cl121 9.43 -1.11 14.90"}, {"state": "YCl₃", "formula": "YCl₃", "bonded_neighbours_Å": {"Y1": "Cl3 2.44, Cl4 2.44, Cl2 2.44"}, "bader_charges_e": {"Y1": 2.15, "Cl2": -0.72, "Cl3": -0.72, "Cl4": -0.72}, "homo_lumo_gap_eV": {"r²SCAN+rVV10": 4.84, "HSE06-D3(BJ)": 5.5}, "positions_Å": "Y1 7.62 8.11 7.67; Cl2 9.96 8.35 7.01; Cl3 6.05 7.00 6.18; Cl4 6.86 9.00 9.81"}]}, "run_times": ["r²SCAN+rVV10 relaxation in our DFT code, with the learned potential PET-MAD choosing the steps, 3 runs (120 to 121 atoms): 60 to 72 s each on 16 vCPUs (AMD EPYC).", "r²SCAN+rVV10 single point in our DFT code, with a search for lower electronic states, 3 runs (120 to 121 atoms): 159 to 198 s each on 16 vCPUs (AMD EPYC).", "search for low forms with the learned potential PET-MAD and D3(BJ), 4 runs (121 to 122 atoms): 1,502 to 3,117 s each on 16 vCPUs (AMD EPYC, Intel Xeon).", "search for low forms with the learned potential PET-MAD and D3(BJ) (120 atoms): 2,345 s on 32 vCPUs (AMD EPYC).", "rev-vdW-DF2 single point in our DFT code, with a search for lower electronic states, 2 runs (120 to 121 atoms): 75 to 131 s each on 16 vCPUs (AMD EPYC, AMD EPYC 9755).", "RPBE single point in our DFT code, with a search for lower electronic states, 2 runs (120 to 121 atoms): 60 to 109 s each on 16 vCPUs (AMD EPYC, AMD EPYC 9755).", "HSE06-D3(BJ) single point in our DFT code, with a search for lower electronic states (120 atoms): 18 s on one H200.", "ωB97M-V single point in our DFT code, with a search for lower electronic states (120 atoms): 44 s on one H200.", "search for a molecule's low forms with the learned potential OrbMol-v2, 2 runs (4 to 5 atoms): 13 to 20 s each on 8 vCPUs (AMD EPYC).", "r²SCAN+rVV10 relaxation of a molecule in our DFT code, with the learned potential OrbMol-v2 choosing the steps, 2 runs (4 to 5 atoms): 17 to 20 s each on 16 vCPUs (AMD EPYC).", "r²SCAN+rVV10 single point of a molecule in our DFT code, with a search for lower electronic states, 2 runs (4 to 5 atoms): 30 to 63 s each on 8 vCPUs (AMD EPYC, Intel Xeon).", "rev-vdW-DF2 single point of a molecule in our DFT code, with a search for lower electronic states, 2 runs (4 to 5 atoms): 20 to 49 s each on 8 vCPUs (AMD EPYC).", "RPBE single point of a molecule in our DFT code, with a search for lower electronic states, 2 runs (4 to 5 atoms): 12 to 13 s each on 8 vCPUs (AMD EPYC, Intel Xeon).", "HSE06-D3(BJ) single point of a molecule in our DFT code, with a search for lower electronic states (5 atoms): 11 s on one H200.", "ωB97M-V single point of a molecule in our DFT code, with a search for lower electronic states (5 atoms): 11 s on one H200.", "HSE06-D3(BJ) single point in our DFT code, with a search for lower electronic states (121 atoms): 21 s on one H100.", "ωB97M-V single point in our DFT code, with a search for lower electronic states (121 atoms): 62 s on one H100.", "HSE06-D3(BJ) single point of a molecule in our DFT code, with a search for lower electronic states (4 atoms): 29 s on 8 vCPUs (Intel Xeon).", "ωB97M-V single point of a molecule in our DFT code, with a search for lower electronic states (4 atoms): 134 s on 8 vCPUs (AMD EPYC)."]}